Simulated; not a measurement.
{"formula": "SrPdGa", "space_group": "Pnma", "property": "electric field gradients and quadrupole couplings", "method": {"name": "r²SCAN", "program": "our DFT code", "known_error": "In our tests on 74 crystals, 83 quadrupole couplings of various elements lay typically 10% from the measured ones, and within 25% four times in five, though small ones can be far off."}, "notes": ["The gradients are for atoms at rest. Vzz is the tensor's principal value of largest size. A coupling is the size of eQVzz/h, for the isotope's tabulated quadrupole moment Q (Stone, IAEA, INDC(NDS)-0833, 2021).", "The gradient at Pd is what is left of large parts that cancel. In our repeats of gradients over 0.3 × 10²¹ V/m² that passed our other checks, our DFT code's and VASP's sizes differed by over a quarter at 3 of 36 sites of Pd and 12 of 55 of Pt."], "caution": "Some of these results are doubtful; see the notes after them.", "structure": {"cell": {"a": 7.565, "b": 4.698, "c": 7.533}, "sites": [["Sr", "4c", 0.0135, 0.25, 0.1884], ["Pd", "4c", 0.3286, 0.25, 0.9102], ["Ga", "4c", 0.1767, 0.25, 0.5894]], "relaxed_in": "r²SCAN", "starting_structure": "a calculated one from the Alexandria database"}, "values": {"sites": {"Sr": {"Vzz_1e21_V_per_m2": 1.94, "asymmetry": 0.17, "isotope": "87Sr", "quadrupole_coupling_size_MHz": 14.3, "highest_NQR_line_MHz": 2.37}, "Pd": {"Vzz_1e21_V_per_m2": 4.97, "asymmetry": 0.19, "isotope": "105Pd", "quadrupole_coupling_size_MHz": 79.2, "highest_NQR_line_MHz": 23.6}, "Ga": {"Vzz_1e21_V_per_m2": 2.09, "asymmetry": 0.33, "Vzz_axis": "at 53° to its shortest bond (to Pd)", "isotope": "69Ga", "quadrupole_coupling_size_MHz": 8.64, "highest_NQR_line_MHz": 4.4}}}, "ground_state": {"method": "r²SCAN", "program": "our DFT code", "energy_above_hull_meV_per_atom": 43, "magnetic_order": "none"}, "notes_on_the_results": {"notes": ["By Löwdin's projections, Ga's p orbital along the axis of Vzz holds 0.71 electrons, and the two across it 0.73 each on average. These counts move charge from anions to cations, so they compare only between sites with like neighbours, and to about 0.03 electron. In our tests an imbalance of under 0.2 electron followed the gradient poorly.", "At Sr and Pd, a coarser mesh of k-points may change the gradient by up to a quarter, or by 0.04 × 10²¹ V/m² where it is small.", "The remaining notes are on the crystal's structure and ground state.", "The crystal lies 43 meV per atom above another structure of this formula, one built by analogy with a form of LaNiGa, in space group P2_1/c."]}, "run_times": {"this_property": ["Our DFT code, r²SCAN single point with electric field gradients (12 atoms, 686 k-points): 17 s on 16 vCPUs (AMD EPYC).", "Our DFT code, r²SCAN single point with electric field gradients (12 atoms, 320 k-points): 29 s on 4 vCPUs (AMD EPYC).", "Our DFT code, r²SCAN single point (12 atoms, 320 k-points): 48 s on 4 vCPUs (AMD EPYC).", "Together these used 9.7 vCPU-minutes."]}}